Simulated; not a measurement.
{"property": "core-level binding energies and their shifts (XPS)", "surface": "fluorinated monoclinic HfO₂(-111), with 18.3 F per nm²", "species": "TaCl5 (tantalum pentachloride), adsorbed whole. 1 of its Cl is bonded to 1 Hf of the surface; its Ta is bonded to 1 F of the surface. Within the slab 2 Hf–O and 3 Hf–F bonds opened and 2 Hf–F bonds formed.", "structure_from": "r²SCAN+rVV10 in our DFT code relaxed it, after a search with a learned potential. It's the lowest structure found in which the adsorbate stays whole, and its reactions, which may lead lower, weren't searched for. In that functional it lies at -1.20 eV from the clean slab and the free adsorbate.", "series": ["Core levels after adsorption of compounds of Ta on fluorinated monoclinic HfO₂(-111), with 18.3 F per nm², changing the ligands", "Core levels after adsorption of the compounds MCl5 on fluorinated monoclinic HfO₂(-111), with 18.3 F per nm², changing the central atom M", "Core levels after adsorption of TaCl5 on fluorinated crystalline oxides, changing the oxide", "Core levels after adsorption of TaCl5 on monoclinic HfO₂(-111), changing how the surface is ended"], "slab": "The slab was cut from the bulk crystal, with 3 trilayers, of which the lowest is held. Some of the top layer's O were each exchanged for two F, at places that were sought with the learned potential PET-MAD and ranked in r²SCAN+rVV10. That layer is an oxyfluoride, with about a quarter of the F below the surface. Its back has the same ending, which is held too. Here its cell has 48 F, 36 Hf, 48 O, Ta and 5 Cl in all, on 1.31 nm², which makes 0.76 of the added species per nm². The clean face is metastable, as a rearranged form of a slab of 132 atoms lies about 2.0 eV lower in r²SCAN+rVV10.", "definition": "A binding energy is the energy that takes one electron out of that atom's core shell, with the other electrons relaxed and the nuclei held, as in the main line of an X-ray photoelectron spectrum (XPS). It counts from the clean face's vacuum level, with the substrate's own lines held where they are on the clean face, as spectra are aligned in practice. A measured spectrum counts from the sample's Fermi level, and so lies several eV lower, so it's the distances between the lines here, the substrate's included, that compare with one. A shift is this line less the other, so that a positive one is a higher binding energy. Its initial-state part is the change in the depth of the shell's Kohn–Sham level without a hole, and its final-state part is the rest, which is negative where the hole is better screened. Satellites, multiplets and vibrations are left out.", "method": "Plane-wave PAW DFT in VASP 6.6.1, in r²SCAN, HSE06 and PBEsol, all on that one structure, with a cutoff of 450 eV, real-space projectors, Gaussian smearing of 0.05 eV, the Γ point, and the Coulomb kernel cut off across the vacuum. The PAW files are F, Hf_sv_GW, O, Ta_pv and Cl_GW. Each energy is the difference of two self-consistent total energies, with and without the hole (ΔSCF). The hole is spherical and has no spin, and the rest of the core is frozen. The runs have no spin. The electron leaves the slab. Our own classical correction turns the thin slab, with a hole in every cell, into a thick solid with one hole. It treats the hole as a charge in a layered dielectric (after Komsa and Pasquarello, Phys. Rev. Lett. 110, 095505, 2013), whose permittivity is the slab's own answer to a field in r²SCAN. With a hole the bands' fillings are held, with few or no empty bands, so VASP's warnings of too few bands and of their order are expected. The energy is minimised until a step gains under 3 meV, or for at most 16 steps (twice, if those still gain over 30), in PBEsol from the ground state's orbitals, and then in each other functional from the last one's. That aims at the state which grows out of the ground state, though where the hole pulls an empty level down, electrons can drift into it. Charges are Bader's, from critic2, and count the hole's own. They're only a rough guide to a shift, since a hole makes its atom's basin swell, and the border between two atoms of one element moves easily. So a species' gain of Bader electrons overstates what the hole draws from the slab, most of all where its atom is bonded to the surface. A bond here is a distance within about 0.4 Å of the sum of two covalent radii.", "scale": "The calculation gives only differences, so each functional is made to match one measured line of each element, which no shift depends on: Ta 4f7/2 at 21.6 eV from the Fermi level in tantalum (as given by the X-Ray Data Booklet), with HSE06 made to match r²SCAN on TaCl5 gas instead; Cl 2p3/2 at 207.39 eV in HCl gas (as given by Beach, 1985); Hf 4f7/2 at 14.2 eV from the Fermi level in hafnium (as given by the X-Ray Data Booklet), with HSE06 made to match r²SCAN on HfCl4 gas instead; F 1s at 694.31 eV in HF gas (as given by Beach, 1985); O 1s at 539.9 eV in H2O gas (as given by Ozaki et al., 2016). ", "known_errors": "Our lab check was on OH, water and small molecules on oxides, half of them on TiO₂. r²SCAN missed 14 measured shifts between two lines of one element in one sample by 0.30 eV on average, or 11% of their mean size (HSE06 by 0.31 eV and PBEsol by 0.29 eV), and by 1.1 at most, and had the right sign in 14 of the 14 of 0.2 eV or more. It missed 4 distances between lines of unlike elements by 0.34 eV on average, or 0.16% (HSE06 by 0.26 eV and PBEsol by 0.53 eV), and by 0.5 at most. That met our own marks. It had no case like this one, with such a species on this sort of substrate, so these values' errors may be larger. A transition metal's own line in a compound is less sure: r²SCAN missed 6 measured shifts of Ti, Cr, Fe and Co between gases by 0.45 eV on average, or 18% (HSE06 by 0.30 eV). The scale of Ta and Hf is set in a metallic crystal, and carries over to other materials less well. On such scales r²SCAN's binding energies of gases were off from measurements by -0.1 to +0.1 eV for Sn, -1.2 to -0.3 eV for Ti, -1.1 to -0.3 eV for Cr, +0.3 to +0.4 eV for Fe and +0.2 to +0.9 eV for Co (at most 0.3%), and no other element was tested. A distance between such a line and another element's has that error too, and shifts between like compounds should be surer. On the molecules by which we chose the PAW files, r²SCAN's shifts differed on average from those of all-electron PySCF, whose whole core relaxes, by 0.19 eV for Ta (6%; 3 molecules; 0.07 eV in the final-state part alone), 0.09 eV for Cl (3%; 7 molecules; 0.03 eV in the final-state part alone), 0.04 eV for Hf (2%; 3 molecules; 0.25 eV in the final-state part alone), 0.03 eV for F (3%; 8 molecules; 0.01 eV in the final-state part alone) and 0.03 eV for O (2%; 8 molecules; 0.05 eV in the final-state part alone). In tests on a few insulators and semiconductors, a line moved by 0.03 eV on average and 0.16 at most with the holes twice as far apart, at the same coverage (21 holes, in PBEsol); by 0.03 eV on average and 0.10 at most with a thicker slab (9 holes, in PBEsol); by 0.01 eV on average and 0.08 at most with a finer k-mesh (15 holes, in PBEsol); by 0.03 eV on average and 0.13 at most with a cutoff of 600 eV and exact projectors (9 holes, in r²SCAN). Between our thin slabs of one compound, the distance of the substrate's own lines from each other varies by up to about 0.4 eV (0.7 in SrTiO₃). No shift of a surface species from a free molecule was checked against measurements, and such a one also has the error of the face's vacuum level. The lines are for this coverage, and include the field of the species in the other cells. In three PBEsol tests outside metals, a quarter of the coverage moved a line by 0.14 to 0.37 eV, or 14 to 27% of the species' change to the vacuum level. A line also depends on its structure: bonds 0.02 Å shorter moved one molecule's Hf 4f by 0.22 eV.", "doubts_on_the_structure": ["It counts as whole, but has 1 Ta–Cl bond stretched by over 18%, and so has gone part of the way to a reaction."], "not_calculated": "The lines of 3 further sorts of atom in or beside the species.", "substrate": {"about": "Its own lines are of a hole on one atom near the clean slab's middle, which is only 5 Å under its outermost atoms, moved by their initial-state shifts to the mean of that element's atoms there.", "binding_energy_eV": {"Hf 4f7/2": {"r²SCAN": 23.8, "HSE06": 23.9, "PBEsol": 23.3}, "O 1s": {"r²SCAN": 537.84, "HSE06": 537.95, "PBEsol": 537.83}}, "standard_deviation_of_those_atoms'_levels_in_r²SCAN_eV": {"Hf": 0.08, "O": 0.21}, "electronic_permittivity_in_the_slab's_middle_in_r²SCAN": 4.4, "change_of_the_vacuum_level_from_the_clean_face's_in_r²SCAN_eV": -0.92}, "lines": [{"line": "Ta 4f7/2", "atom": "Ta1", "which_is": "Ta in TaCl5, bonded to 5 Cl, and to F of the surface", "atoms_like_it_with_itself": 1, "bond_lengths_ang": {"Cl": [2.24, 2.26, 2.29, 2.29, 2.74], "surface F": [2.07]}, "height_over_the_clean_face's_outermost_heavy_atom_ang": 2.1, "binding_energy_eV": {"r²SCAN": 34.35, "HSE06": 34.42, "PBEsol": 33.64}, "shifts": [{"from": "free TaCl5's Ta bonded to 5 Cl", "eV": {"r²SCAN": 0.5, "HSE06": 0.57, "PBEsol": 0.39}, "initial-state_part_in_r²SCAN_eV": 1.34, "final-state_part_in_r²SCAN_eV": -0.84}], "in_r²SCAN": {"bader_charge_without_and_with_the_hole_e": [2.58, 2.32], "species'_gain_of_bader_electrons_with_the_hole": 0.16, "correction_for_the_hole's_images_already_included_eV": 3.0}}, {"line": "Cl 2p3/2", "atom": "Cl2", "which_is": "Cl in TaCl5, bonded to Ta, and to Hf of the surface", "atoms_like_it_with_itself": 1, "bond_lengths_ang": {"Ta": [2.74], "surface Hf": [2.46]}, "height_over_the_clean_face's_outermost_heavy_atom_ang": 1.4, "binding_energy_eV": {"r²SCAN": 206.15, "HSE06": 206.26, "PBEsol": 206.07}, "shifts": [{"from": "free TaCl5's Cl bonded to Ta (the mean of 5 such atoms, at 205.97 eV in r²SCAN, which lie from 205.54 to 206.26)", "eV": {"r²SCAN": 0.19, "HSE06": 0.26, "PBEsol": 0.11}, "initial-state_part_in_r²SCAN_eV": 1.03, "final-state_part_in_r²SCAN_eV": -0.84}], "in_r²SCAN": {"bader_charge_without_and_with_the_hole_e": [-0.6, 0.07], "species'_gain_of_bader_electrons_with_the_hole": 0.21, "correction_for_the_hole's_images_already_included_eV": 2.83}}, {"line": "Cl 2p3/2", "atom": "Cl3", "which_is": "Cl in TaCl5, bonded to Ta", "atoms_like_it_with_itself": 2, "bond_lengths_ang": {"Ta": [2.29]}, "height_over_the_clean_face's_outermost_heavy_atom_ang": 2.0, "binding_energy_eV": {"r²SCAN": 205.86, "HSE06": 205.94, "PBEsol": 205.79}, "shifts": [{"from": "free TaCl5's Cl bonded to Ta (the mean of 5 such atoms, at 205.97 eV in r²SCAN, which lie from 205.54 to 206.26)", "eV": {"r²SCAN": -0.11, "HSE06": -0.06, "PBEsol": -0.18}, "initial-state_part_in_r²SCAN_eV": 0.81, "final-state_part_in_r²SCAN_eV": -0.92}], "in_r²SCAN": {"bader_charge_without_and_with_the_hole_e": [-0.47, 0.12], "species'_gain_of_bader_electrons_with_the_hole": 0.11, "correction_for_the_hole's_images_already_included_eV": 2.96}}, {"line": "Cl 2p3/2", "atom": "Cl4", "which_is": "Cl in TaCl5, bonded to Ta", "atoms_like_it_with_itself": 2, "bond_lengths_ang": {"Ta": [2.26]}, "height_over_the_clean_face's_outermost_heavy_atom_ang": 4.3, "binding_energy_eV": {"r²SCAN": 206.48, "HSE06": 206.57, "PBEsol": 206.39}, "shifts": [{"from": "free TaCl5's Cl bonded to Ta (the mean of 5 such atoms, at 205.97 eV in r²SCAN, which lie from 205.54 to 206.26)", "eV": {"r²SCAN": 0.51, "HSE06": 0.57, "PBEsol": 0.43}, "initial-state_part_in_r²SCAN_eV": 1.33, "final-state_part_in_r²SCAN_eV": -0.82}], "in_r²SCAN": {"bader_charge_without_and_with_the_hole_e": [-0.46, 0.14], "species'_gain_of_bader_electrons_with_the_hole": 0.14, "range_of_the_like_atoms'_initial-state_shifts_from_this_one_eV": [0.0, 0.16], "correction_for_the_hole's_images_already_included_eV": 3.11}}, {"line": "Hf 4f7/2", "atom": "Hf5", "which_is": "surface Hf bonded to 5 F and 2 O, and to Cl of the species", "atoms_like_it_with_itself": 1, "bond_lengths_ang": {"F": [1.98, 2.06, 2.16, 2.21, 2.22], "O": [2.22, 2.59], "species Cl": [2.46]}, "height_over_the_clean_face's_outermost_heavy_atom_ang": -1.0, "doubt": "Its energy was slow to settle, probably as electrons drifted into a level that the hole pulls down. So every functional's value may include some or all of that transfer, and a measured line may be split, or lie higher. ", "binding_energy_eV": {"r²SCAN": 25.73, "HSE06": 25.91, "PBEsol": 25.1}, "shifts": [{"from": "the substrate's own line", "eV": {"r²SCAN": 1.93, "HSE06": 2.01, "PBEsol": 1.8}, "initial-state_part_in_r²SCAN_eV": 1.67, "final-state_part_in_r²SCAN_eV": 0.26}], "in_r²SCAN": {"bader_charge_without_and_with_the_hole_e": [2.76, 2.88], "correction_for_the_hole's_images_already_included_eV": 2.62}}, {"line": "F 1s", "atom": "F6", "which_is": "surface F bonded to Hf, and to Ta of the species", "atoms_like_it_with_itself": 1, "bond_lengths_ang": {"Hf": [2.08], "species Ta": [2.07]}, "height_over_the_clean_face's_outermost_heavy_atom_ang": 0.1, "binding_energy_eV": {"r²SCAN": 692.96, "HSE06": 692.98, "PBEsol": 692.76}, "in_r²SCAN": {"bader_charge_without_and_with_the_hole_e": [-0.74, -0.02], "correction_for_the_hole's_images_already_included_eV": 2.76}}, {"line": "O 1s", "atom": "O7", "which_is": "surface O bonded to 3 Hf", "atoms_like_it_with_itself": 2, "bond_lengths_ang": {"Hf": [2.05, 2.09, 2.09]}, "height_over_the_clean_face's_outermost_heavy_atom_ang": -4.7, "binding_energy_eV": {"r²SCAN": 537.39, "HSE06": 537.5, "PBEsol": 537.39}, "shifts": [{"from": "the substrate's own line", "eV": {"r²SCAN": -0.45, "HSE06": -0.44, "PBEsol": -0.44}, "initial-state_part_in_r²SCAN_eV": -0.33, "final-state_part_in_r²SCAN_eV": -0.12}], "in_r²SCAN": {"bader_charge_without_and_with_the_hole_e": [-1.27, -0.77], "range_of_the_like_atoms'_initial-state_shifts_from_this_one_eV": [0.0, 0.08], "correction_for_the_hole's_images_already_included_eV": 2.32}}, {"line": "F 1s", "atom": "F8", "which_is": "surface F bonded to 2 Hf", "atoms_like_it_with_itself": 2, "bond_lengths_ang": {"Hf": [1.98, 2.4]}, "height_over_the_clean_face's_outermost_heavy_atom_ang": -0.3, "binding_energy_eV": {"r²SCAN": 692.14, "HSE06": 692.17, "PBEsol": 692.0}, "in_r²SCAN": {"bader_charge_without_and_with_the_hole_e": [-0.71, 0.0], "range_of_the_like_atoms'_initial-state_shifts_from_this_one_eV": [0.0, 0.29], "correction_for_the_hole's_images_already_included_eV": 2.61}}, {"line": "F 1s", "atom": "F9", "which_is": "surface F bonded to 2 Hf", "atoms_like_it_with_itself": 1, "bond_lengths_ang": {"Hf": [2.06, 2.07]}, "height_over_the_clean_face's_outermost_heavy_atom_ang": -3.1, "binding_energy_eV": {"r²SCAN": 693.39, "HSE06": 693.44, "PBEsol": 693.14}, "in_r²SCAN": {"bader_charge_without_and_with_the_hole_e": [-0.76, -0.03], "correction_for_the_hole's_images_already_included_eV": 2.4}}], "agreement_of_the_functionals": {"shifts_whose_sign_they_agree_on": 5, "shifts_whose_sign_they_disagree_on": 0, "other_shifts_within_0.1_eV_of_zero_in_one_or_more": 1, "their_mean_span": "0.13 eV, or 22% of the shifts' mean size"}, "clean_face's_top_atoms'_binding_energies_in_r²SCAN_eV": ["F bonded to Hf, 0.0 Å deep: 690.96", "Hf bonded to 5 F and 3 O, 1.8 Å deep: 24.59", "O bonded to 3 Hf, 1.9 Å deep: 538.40", "F bonded to 2 Hf, 0.9 Å deep: 692.22", "F bonded to 3 Hf, 1.4 Å deep: 693.89", "Hf bonded to 5 F and 4 O, 2.1 Å deep: 25.17", "Hf bonded to 3 O and 4 F, 2.2 Å deep: 24.73", "Hf bonded to 3 F and 4 O, 2.7 Å deep: 24.60"], "structure": {"about": "In Å, with z along the outward normal. The atoms with lines are numbered, and the rest of the species and the slab's nearest atoms follow.", "cell_ang": [[11.87, 0.0, 0.0], [-4.945, 11.033, 0.0], [0.0, 0.0, 26.0]], "atoms": ["Ta1 0.00 0.00 0.00", "Cl2 -2.23 -1.41 -0.74", "Cl3 0.93 -2.09 -0.13", "Cl4 -0.77 -0.23 2.11", "Hf5 -2.59 -2.01 -3.10", "F6 0.42 0.01 -2.03", "O7 -2.66 -1.70 -6.82", "F8 -1.73 -3.68 -2.48", "F9 -3.57 0.31 -5.21", "Cl 1.86 1.17 0.41", "Cl -1.37 1.76 -0.54", "Hf -4.40 -1.66 -7.89", "Hf -5.40 -0.27 -4.46", "F -1.93 -0.07 -3.35", "Hf -2.15 1.78 -4.88", "Hf 0.47 -0.28 -4.08", "Hf -1.42 -0.15 -7.47", "Hf -1.59 -3.47 -7.12", "F -4.38 -3.05 -2.47", "F -4.18 -2.17 -4.62", "O -0.49 -1.99 -3.82", "F -4.25 -0.57 -2.81", "Hf -0.01 -3.91 -4.14", "F -0.99 -5.67 -3.69", "O -0.27 -1.93 -7.39", "O -2.02 -3.73 -4.95", "O -3.34 -3.47 -8.47", "F -0.43 1.83 -3.56", "O -5.53 -0.83 -6.36", "O -3.84 2.80 -5.63", "O -3.48 0.34 -8.16", "F 2.34 -1.21 -3.25", "F 0.98 -4.19 -2.51", "O -0.81 0.29 -5.49", "F -3.24 2.33 -3.27"]}, "run_times": ["the ground state of a slab in VASP, in PBEsol and then r²SCAN and then HSE06, with its answer to a field (138 atoms): 5,532 s on 16 vCPUs (AMD EPYC).", "a core hole of a slab in VASP, in PBEsol and then r²SCAN and then HSE06, 9 runs (138 atoms): 3,164 to 6,216 s each on 16 vCPUs (AMD EPYC, Intel Xeon)."]}